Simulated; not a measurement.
{"formula": "BaMg2Bi2", "space_group": "P-3m1", "property": "point defect", "of": {"defect": "Mg on Ba's site"}, "method": {"name": "r²SCAN+rVV10 supercell at one k-point, searched from several starting structures in PBEsol, corrected for its size, and set against HSE06's band edges", "program": "VASP 6.6.1, with our DFT code for the band edges and the permittivity, and pydefect 0.10.1 for the correction", "known_error": "This sort of defect wasn't checked systematically, but donors' levels deeper than 0.1 eV were 0.4 eV from measured ones on average, and anion vacancies' 0.6 eV; formation energies were 0.5 eV off for Schottky and Frenkel pairs, nearly all in halides, and a like calculation of neutral oxygen vacancies was 0.8 eV off."}, "notes": ["Charges from +2 to −2 were calculated, in a supercell of 50 atoms whose images lie 11.8 Å apart. There, at one mean-value k-point, away from Γ, VASP relaxed 13 defect structures with PBEsol, and then, with r²SCAN+rVV10, the best at each charge that the defect held. A relaxation stops, often at its first step in the second functional, once it is predicted to gain under 4 meV more in the first or 8 meV in the second, and that gain is counted. One that runs out of steps may have up to 50 meV left. The size correction (after Kumagai and Oba) uses a static permittivity of 15.5 to 17.2 by axis.", "An electron that might trap itself beside it wasn't sought. Places off the site weren't searched at a charge of 0, and so small an ion may lie lower at one. Only the nearest neighbours are listed, so longer bonds may be left out.", "The remaining notes are on the crystal's structure and ground state.", "The ground state's two gaps alone don't show whether spin–orbit coupling has inverted the bands.", "Without spin–orbit coupling, the gap in r²SCAN+rVV10 of a compound of Pb, Bi or Po can be far wider than the real one, as it is in PbTe and Bi₂Te₃.", "With spin–orbit coupling a gap in r²SCAN+rVV10 is usually too narrow, unless the bands are inverted, so it needn't be nearer the real one than the gap without."], "structure": {"cell": {"a": 4.864, "c": 8.247}, "sites": [["Ba", "1a", 0, 0, 0], ["Mg", "2d", "1/3", "2/3", 0.3778], ["Bi", "2d", "1/3", "2/3", 0.7357]], "relaxed_in": "r²SCAN+rVV10", "starting_structure": "a measured one from the Crystallography Open Database"}, "values": {"host_band_gap_eV": 1.12, "stable_charges": [0], "transition_levels": [], "formation_energy_with_fermi_level_at_valence_band_top_eV": {"0": 0.49}, "formation_energy_with_fermi_level_in_mid_gap_eV": 0.49, "growth_for_these_energies": {"favours_the_defect": "most", "chemical_potentials_from_elements_at_0_K_eV": {"Mg": 0.0, "Ba": -2.41}, "in_equilibrium_with": ["solid Mg₃Bi₂ from the Materials Project"]}, "opposite_growth": {"chemical_potentials_from_elements_at_0_K_eV": {"Mg": 0.0, "Ba": -1.16}, "in_equilibrium_with": ["solid Ba₂MgBi₂ (structure by analogy)"], "adds_to_formation_energy_eV": 1.25}}, "ground_state": {"method": "r²SCAN+rVV10", "program": "our DFT code", "energy_above_hull_meV_per_atom": 0, "magnetic_order": "none"}, "notes_on_the_results": {"notes": ["Aligned by the mean electrostatic potential, HSE06's valence-band top lies 0.15 eV below r²SCAN+rVV10's, and its conduction-band bottom level with r²SCAN+rVV10's, whose gap is 0.97 eV with the supercell's settings. These values leave out spin–orbit coupling, which narrows the ground state's gap by 0.59 eV. Unless it is said below, a deep level stays put while those edges move, so its depth changes by that edge's shift.", "The defect is neutral at every Fermi level, with no level in the gap.", "At a charge of 0, it has 6 Bi at 3.37 to 3.41 Å and 6 Mg at 4.19 to 4.23 Å, where Ba had 6 Bi at 3.56 Å and 6 Mg at 4.19 Å."]}, "run_times": {"this_property": ["Our DFT code, r²SCAN single point, 2 runs (5 atoms): 4 s (75 k-points) and 6 s (288 k-points) on 4 vCPUs (AMD EPYC).", "Our DFT code, r²SCAN single point with band energies, 4 runs (5 atoms): from 5 s (75 k-points, bands at 12 k-points) to 8 s (75 k-points, bands at 68 k-points) on 4 vCPUs (AMD EPYC), summing to 26 s.", "Our DFT code, HSE06 single point with band energies (5 atoms, 144 k-points, bands at 2 k-points): 38 s on 16 vCPUs (AMD EPYC).", "Our DFT code, r²SCAN DFPT Γ-point phonons, permittivity and Born charges with their ground state (5 atoms, 196 k-points, 847-point k-mesh for the density and further k-points of its own for the field's response): 57 s on 16 vCPUs (AMD EPYC).", "pydefect, finite-size charge corrections, 12 runs: 2 s each on 4 vCPUs (AMD EPYC), summing to 24 s.", "Its runs, timed or not, include those on the perfect crystal, and any on an element, but not those behind its hull of competing phases."]}}